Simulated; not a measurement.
{"formula": "KBiSnCl6", "space_group": "P4_2nm", "property": "Bader charges", "method": {"name": "r²SCAN+rVV10, with Bader's analysis of the density", "program": "our DFT code", "known_error": "In our tests on over 100 crystals, our DFT code's and VASP's mean charges of an element differed by 0.01 e in the median, and by about 0.3 e at most, in perchlorates, where our DFT code's match a calculation with all the electrons."}, "notes": ["A Bader charge is not an oxidation state: in a salt it's usually smaller, and in an alloy it also counts how the atoms share the space.", "Our own script averages the atoms' charges, and gives any maximum of the density on a bond between two like atoms of a non-metal or metalloid to those atoms.", "The values leave out spin–orbit coupling.", "The remaining notes are on the crystal's structure and ground state.", "Without spin–orbit coupling, the gap in r²SCAN+rVV10 of a compound of Pb, Bi or Po can be far wider than the real one, as it is in PbTe and Bi₂Te₃.", "With spin–orbit coupling a gap in r²SCAN+rVV10 is usually too narrow, so it needn't be nearer the real one than the gap without."], "structure": {"cell": {"a": 6.723, "c": 12.875}, "sites": [["K", "2a", 0, 0, 0], ["Bi", "2a", 0, 0, 0.3333], ["Sn", "2a", 0, 0, 0.6681], ["Cl", "4c", 0.1839, 0.1839, 0.4975], ["Cl", "4c", 0.203, 0.203, 0.1851], ["Cl", "4c", 0.2153, 0.2153, 0.823]], "relaxed_in": "r²SCAN+rVV10", "starting_structure": "a calculated one from the Alexandria database"}, "values": {"mean_charges_e": {"K": 0.86, "Bi": 1.77, "Sn": 1.39, "Cl": -0.67}, "mean_basin_volumes_Å3": {"K": 20.8, "Bi": 20.6, "Sn": 22.6, "Cl": 35.8}}, "ground_state": {"method": "r²SCAN+rVV10", "program": "our DFT code", "energy_above_hull_meV_per_atom": 65, "magnetic_order": "none"}, "notes_on_the_results": {"notes": ["The basins leave out 4% of the cell, where the density is under 0.001 electrons per bohr³."]}, "run_times": {"this_property": ["Our DFT code, r²SCAN+rVV10 single point with Bader charges (18 atoms, 64 k-points): 67 s on 4 vCPUs (Intel Xeon)."]}}